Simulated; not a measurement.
{"formula": "Pb3HgI6Br2", "space_group": "C2/m", "property": "Bader charges", "method": {"name": "r²SCAN+rVV10, with Bader's analysis of the density", "program": "our DFT code", "known_error": "In our tests on over 100 crystals, our DFT code's and VASP's mean charges of an element differed by 0.01 e in the median, and by about 0.3 e at most, in perchlorates, where our DFT code's match a calculation with all the electrons."}, "notes": ["Sites are numbered by element in the order of the structure's list, and are given only where an element's atoms differ by 0.05 e or more.", "A Bader charge is not an oxidation state: in a salt it's usually smaller, and in an alloy it also counts how the atoms share the space.", "Our own script averages the atoms' charges, and gives any maximum of the density on a bond between two like atoms of a non-metal or metalloid to those atoms.", "The values leave out spin–orbit coupling.", "The remaining notes are on the crystal's structure and ground state.", "With spin–orbit coupling a gap in r²SCAN+rVV10 is usually too narrow, so it needn't be nearer the real one than the gap without."], "caution": "The crystal's structure or ground state is in some doubt; see the notes after the results.", "structure": {"cell": {"a": 15.297, "b": 8.952, "c": 7.035, "beta": 94.25}, "sites": [["Pb", "2a", 0, 0, 0], ["Pb", "4f", 0.25, 0.25, 0.5], ["Hg", "2d", 0, 0.5, 0.5], ["I", "4i", 0.3533, 0, 0.7561], ["I", "8j", 0.0867, 0.2567, 0.7572], ["Br", "4i", 0.1709, 0, 0.2487]], "relaxed_in": "r²SCAN+rVV10", "starting_structure": "a calculated one from the Alexandria database"}, "values": {"mean_charges_e": {"Pb": 1.08, "Hg": 0.55, "I": -0.42, "Br": -0.62}, "charges_of_unlike_sites_e": {"I1": -0.38, "I2": -0.45}, "mean_basin_volumes_Å3": {"Pb": 26.4, "Hg": 23.2, "I": 48.4, "Br": 41.5}}, "ground_state": {"method": "r²SCAN+rVV10", "program": "our DFT code", "energy_above_hull_meV_per_atom": 59, "magnetic_order": "none"}, "notes_on_the_results": {"notes": ["The remaining notes are on the crystal's structure and ground state.", "Spin–orbit coupling narrows the gap in r²SCAN+rVV10 little, if at all. In our tests on such compounds of Pb, Bi or Po, that gap was typically 20 to 30% narrower than HSE06's, which may itself be too wide."]}, "run_times": {"this_property": ["Our DFT code, r²SCAN+rVV10 single point with Bader charges (12 atoms, 90 k-points): 22 s on 16 vCPUs (Intel Xeon)."]}}